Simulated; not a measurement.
{"formula": "PbS", "space_group": "Fm-3m", "property": "a dopant's or impurity's charge states, levels and formation energy", "of": {"defect": "Ca on Pb's site"}, "series": ["Guests on Pb's site in PbS (Fm-3m)", "Ca on Pb's site in different crystals"], "results": {"r²SCAN+rVV10": {"method": {"name": "r²SCAN+rVV10 supercell at one k-point, searched from several starting structures in PBEsol, corrected for its size, and set against HSE06's band edges, with the energies of the states that are stable or nearly so from a larger supercell of 128 atoms at four k-points", "program": "VASP 6.6.1 for the supercells and the alignment of the band edges, and our DFT code for the host's permittivities, gap in HSE06 and competing phases, with our own scripts for the search, the relaxations and the size correction", "known_error": "As it's run here, against 16 measured levels of s and p elements on a site (12 in Si or Ge), this method was 0.09 eV off on average, or 7% of the gap (34% at worst), where guessing mid-gap is 31% off. That passed our mark. It gave no value for 2 more. For impurities of all sorts it missed our pass mark in Ge, since it lacked over a fifth of the levels and it often mistook the change from one guest to another: 29 levels were 24% of the gap off on average, and mostly too high. The tests of the method as it's run here weren't blind: the calculation, and our rules for which values count, were refined after results on those cases had been seen, though nothing was fitted to them. Formation energies were checked only for 8 interstitial 3d metals in Si, and were 0.43 eV (16%) from measured ones on average, and mostly too low.", "formation_energies": "They are VASP's, all lowered by 0.02 eV, which is our DFT code's difference from it on single points at a charge of 0, each with its own elements. That is because VASP's PAW files here are lighter."}, "values": {"host_band_gap_in_HSE06_eV": 0.8, "stable_charges": [0], "transition_levels": [], "formation_energy_with_fermi_level_at_valence_band_top_eV": {"0": 0.12}, "formation_energy_with_fermi_level_in_mid_gap_eV": 0.12, "growth_for_these_energies": {"favours_the_defect": "most", "chemical_potentials_from_elements_at_0_K_eV": {"Ca": -3.61, "Pb": 0.0}, "in_equilibrium_with": ["solid CaS from the Materials Project"]}}, "bader_charges": {"method": "Bader's partition of r²SCAN+rVV10's density in our DFT code, on VASP's structures and spins, in units of e. They are usually much smaller than formal charges.", "by_the_cell's_charge": {"0": {"guest": 1.52, "atom_that_it_replaces": 1.06, "nearest_neighbours": [{"element": "S", "count": 6, "mean_charge": -1.14, "in_the_perfect_crystal": -1.06}]}}}, "second_code": {"method": "Our DFT code repeated the stable states in r²SCAN+rVV10 as single points on VASP's structures and spins, with its own PAW files and its own energies of the elements. It then searched each for a lower electronic state, with the spin free and the atoms held. The structures, the band edges, any change in a larger supercell and any hydrogen-like estimate are taken from the first calculation, so those aren't checked.", "formation_energy_from_the_elements_in_mid_gap": {"VASP_eV": -3.48, "dft_eV": -3.5, "difference_as_percent": -0.5}, "search_by_charge": {"0": "It found no state more than 0.05 eV lower."}}}, "HSE06": {"method": {"name": "HSE06 supercell at one k-point, with the atoms relaxed from where r²SCAN+rVV10 left them after a search in PBEsol, and corrected for its size, with r²SCAN+rVV10's changes of energy in a larger supercell of 128 atoms at four k-points", "program": "Our DFT code, after the semilocal runs in VASP 6.6.1, with our own scripts for the search, the relaxations and the size correction", "known_error": "As it's run here, against 18 measured levels of s and p elements on a site (13 in Si or Ge), this method was 0.08 eV off on average, or 9% of the gap (36% at worst), and mostly too high, where guessing mid-gap is 32% off. That passed our mark. For impurities of all sorts it missed our pass mark in Ge, since it lacked over a fifth of the levels and it often mistook the change from one guest to another: 30 levels were 24% of the gap off on average, and mostly too high. The tests of the method as it's run here weren't blind: the calculation, and our rules for which values count, were refined after results on those cases had been seen, though nothing was fitted to them."}, "values": {"host_band_gap_eV": 0.8, "stable_charges": [0], "transition_levels": []}}, "DD-RSH-CAM": {"method": {"name": "DD-RSH-CAM supercell at one k-point, with the atoms relaxed from where r²SCAN+rVV10 left them after a search in PBEsol, and corrected for its size, with r²SCAN+rVV10's changes of energy in a larger supercell of 128 atoms at four k-points", "program": "Our DFT code, after the semilocal runs in VASP 6.6.1, with our own scripts for the search, the relaxations and the size correction", "known_error": "As it's run here, against 16 measured levels of s and p elements on a site (13 in Si or Ge), this method was 0.10 eV off on average, or 10% of the gap (42% at worst), and mostly too high, where guessing mid-gap is 31% off. That passed our mark. It gave no value for 2 more. For impurities of all sorts it missed our pass mark in Ge, since it lacked over a fifth of the levels and it often mistook the change from one guest to another: 30 levels were 23% of the gap off on average, and mostly too high. The tests of the method as it's run here weren't blind: the calculation, and our rules for which values count, were refined after results on those cases had been seen, though nothing was fitted to them."}, "values": {"host_band_gap_eV": 0.59, "stable_charges": [0], "transition_levels": []}}}, "agreement": "The functionals r²SCAN+rVV10, HSE06 and DD-RSH-CAM agree that this defect stays neutral, with no donor or acceptor level. These results aren't independent: the hybrids start from r²SCAN+rVV10's structures and spins, or from each other's, and try no other charge, and r²SCAN+rVV10 takes HSE06's band edges.", "formation_energy_from_the_elements_in_mid_gap": {"about": "The guest comes from its element at 0 K, and any atom that it replaces returns to its own, so no compound limits their chemical potentials. The Fermi level is in the middle of HSE06's gap, and each method has its own lowest charge there. The elements have r²SCAN's structures and magnetic orders in each method, but for weak moments and moves worth under 0.05 eV, and any change that r²SCAN found in a larger supercell is added in each. Unless it's noted otherwise, the r²SCAN and rev-vdW-DF2 values are VASP's, shifted by our DFT code's difference from it on single points in r²SCAN. The HSE06 value comes from the same code and supercells as its levels, with no dispersion forces. The rev-vdW-DF2 value comes from single points in VASP on r²SCAN's structures and spins, at each charge within 0.5 eV of the lowest in r²SCAN. HSE06's and rev-vdW-DF2's formation energies haven't been checked against measurements.", "r²SCAN+rVV10": {"program": "VASP, shifted towards our DFT code", "charge": 0, "energy_eV": -3.5}, "HSE06": {"program": "our DFT code", "charge": 0, "energy_eV": -3.46, "by_charge_with_fermi_level_at_valence_band_top_eV": {"0": -3.46}}, "rev-vdW-DF2": {"program": "VASP, shifted towards our DFT code", "charge": 0, "energy_eV": -3.31}, "agreement": {"on_the_sign": "they agree", "spread_eV": 0.19, "spread_as_percent_of_the_mean_size": 6}}, "explaining_quantities": {"about": "These are for the first supercell, and the charges that came out stable, except those whose energy is only an estimate. Each functional relaxes from the last one's structure, and stops once it's predicted to gain under 8 meV more (16 in r²SCAN, after its first step), so distances may be a few hundredths of an Å off its own minimum, or still the last one's. One k-point can split bonds that should be equal, by as much as 6% for a soft centre in a narrow gap, and so a splitting of that size doesn't show a real distortion. A guest's move off its site may be false too. Orbitals are Kohn–Sham ones at the supercell's one k-point, which misses the band edges, and count from that functional's own valence-band top with no correction for the cell's charge, so they aren't transition levels. The nearest atoms needn't all be bonded.", "host_band_edges_on_r²SCAN+rVV10's_structure_with_the_mean_potentials_aligned": {"r²SCAN+rVV10": {"valence_band_top_eV": 0.0, "conduction_band_bottom_eV": 0.6}, "HSE06": {"valence_band_top_eV": -0.15, "conduction_band_bottom_eV": 0.66}}, "host_static_permittivity_in_r²SCAN_principal_values": [217.1, 217.1, 217.1], "r²SCAN+rVV10": {"moments_and_shares": "within VASP's atomic spheres", "nearest_atoms_of_the_replaced_atom_Å": {"S": [2.97, 2.97, 2.97, 2.97, 2.97, 2.97]}, "by_charge": {"0": {"no_atom_moved_in_this_functional": true, "nearest_atoms_Å": {"S": [2.88, 2.88, 2.89, 2.89, 2.89, 2.89]}, "guest_off_its_site_Å": 0.0, "largest_move_of_a_host_atom_Å": 0.09, "the_cell's_moment_μB": 0, "highest_filled_orbital": {"eV": -0.38, "percent_on_the_guest": 0}, "lowest_empty_orbital": {"eV": 0.96, "percent_on_the_guest": 0}}}}, "HSE06": {"moments_and_shares": "Hirshfeld's and Voronoi's, in our DFT code", "nearest_atoms_of_the_replaced_atom_Å": {"S": [2.97, 2.97, 2.97, 2.97, 2.97, 2.97]}, "by_charge": {"0": {"no_atom_moved_in_this_functional": true, "nearest_atoms_Å": {"S": [2.88, 2.88, 2.89, 2.89, 2.89, 2.89]}, "guest_off_its_site_Å": 0.0, "largest_move_of_a_host_atom_Å": 0.09, "the_cell's_moment_μB": 0, "highest_filled_orbital": {"eV": -0.44, "percent_on_the_guest": 0}, "lowest_empty_orbital": {"eV": 1.19, "percent_on_the_guest": 0}}}}, "DD-RSH-CAM": {"moments_and_shares": "Hirshfeld's and Voronoi's, in our DFT code", "nearest_atoms_of_the_replaced_atom_Å": {"S": [2.97, 2.97, 2.97, 2.97, 2.97, 2.97]}, "by_charge": {"0": {"nearest_atoms_Å": {"S": [2.86, 2.87, 2.88, 2.87, 2.87, 2.88]}, "guest_off_its_site_Å": 0.01, "largest_move_of_a_host_atom_Å": 0.11, "the_cell's_moment_μB": 0, "highest_filled_orbital": {"eV": -0.47, "percent_on_the_guest": 0}, "lowest_empty_orbital": {"eV": 0.99, "percent_on_the_guest": 0}}}}}, "structure": {"host": {"relaxed_in": "r²SCAN+rVV10", "relaxed_by": "our DFT code", "cell": {"a": 5.942}, "sites": [["Pb", "4a", 0, 0, 0], ["S", "4b", 0.5, 0.5, 0.5]], "starting_structure": "a measured one from the Crystallography Open Database"}, "defect_in_r²SCAN+rVV10": {"supercell_vectors_Å": [[8.913, 0.0, -8.913], [0.0, 8.913, -8.913], [8.913, 8.913, 0.0]], "the_16_nearest_atoms_from_the_guest_by_charge_Å": {"0": [["S", 0.0, 2.88, 0.0], ["S", 0.0, -2.88, 0.0], ["S", -2.89, 0.0, 0.01], ["S", -0.01, 0.0, 2.89], ["S", 2.89, 0.0, -0.01], ["S", 0.01, 0.0, -2.89], ["Pb", 2.96, 0.0, -2.96], ["Pb", 2.95, 2.97, 0.0], ["Pb", 2.95, -2.97, -0.01], ["Pb", -0.01, -2.97, 2.95], ["Pb", 0.0, 2.96, -2.96], ["Pb", -0.01, 2.97, 2.96], ["Pb", 0.0, -2.97, -2.96], ["Pb", -2.96, 2.96, 0.0], ["Pb", -2.96, -2.96, 0.0], ["Pb", 2.97, 0.0, 2.97]]}}}, "notes": {"on all the methods": ["Charges from +2 to −2 were calculated, in a supercell of 54 atoms whose images lie 12.6 Å apart. There, at one mean-value k-point, away from Γ, VASP relaxed 20 defect structures with PBEsol, and then, with r²SCAN+rVV10, the best at each charge that the defect held. A relaxation stops, often at its first step in the second functional, once it is predicted to gain under 4 meV more in the first or 8 meV in the second (16 after its first step), and that gain is counted. One that runs out of steps may have up to 50 meV left. The size correction (after Kumagai and Oba) uses a static permittivity of over 200. Of the structures in PBEsol, 4 began from random distortions, at a charge of 0. Where PBEsol left other forms near the best there, the lowest few were relaxed in r²SCAN+rVV10 too. That stage found no clearly lower state that is counted.", "An electron that might trap itself beside it wasn't sought.", "Only the nearest neighbours are listed, so longer bonds may be left out.", "Every value leaves out spin–orbit coupling, which in r²SCAN+rVV10 narrows the host's gap by 0.48 eV (82%).", "The host was relaxed with its symmetry kept. On a coarser k-mesh that both codes took, VASP's gap with the supercell's PAW files differs from our DFT code's in HSE06 by +0.011 eV (+1.4%), and in DD-RSH-CAM by +0.051 eV (+8.7%). The conduction-band bottom is set by our DFT code's gap, so depths below it from VASP's cells would change by as much against VASP's own.", "DD-RSH-CAM's share of exact exchange comes from the electronic permittivity in r²SCAN, and wasn't made self-consistent. Fitted to the screening in the random-phase approximation on r²SCAN's bands, its inverse range is 1.22 Å⁻¹.", "Spin–orbit coupling closes the host's gap in r²SCAN, or nearly does, and may invert its bands, so that gap's change may understate how far the edges move.", "The search can still miss a lower structure. In 91 settled defects of a random sample, twelve further random starting structures at each charge that they held lowered the least energy at some Fermi level by over 0.1 eV in 11, in r²SCAN's first supercell. The median of those falls was 0.4 eV (17% of the gap), and the largest 1.9 eV. Counting unstable charges too, 27 of 424 states fell by over 0.1 eV. This record's values include no such further random structures.", "To scale any error here, 0.1 eV is 12% of this crystal's gap in HSE06. The tests and other runs of ours that the methods' notes cite mostly used earlier builds of the programs."], "on r²SCAN+rVV10": ["Aligned by the mean electrostatic potential, HSE06's valence-band top lies 0.15 eV below r²SCAN+rVV10's, and its conduction-band bottom 0.06 eV above r²SCAN+rVV10's, whose gap is 0.60 eV with the supercell's settings. Unless it is said below, a deep level stays put while those edges move, so its depth changes by that edge's shift.", "With r²SCAN+rVV10, VASP also relaxed the states that are stable or nearly so in a larger supercell, of 128 atoms whose images lie 16.8 Å apart, and corrected them likewise. That changed their energies by +0.11 eV at 0. In that cell they and the perfect crystal were last relaxed with four k-points in place of one, which by itself changed their energies by up to 0.03 eV. The results include those changes, while the structures are the first cell's. Any other charge takes the change of the nearest one that was repeated. Counting from the valence-band top, the first cell alone gave no level in the gap. A still larger cell might move the formation energy by up to as much again, either way.", "The defect is neutral at every Fermi level, with no level in the gap.", "At a charge of 0, it has 6 S at 2.89 Å, where Pb had 6 S at 2.97 Å.", "With the Fermi level at the valence-band top, the formation energy is 1.92 eV at a charge of +2. By these runs that charge is never stable, and in a larger cell the defect may not keep it.", "The chemical potentials rest on energies at 0 K in r²SCAN+rVV10, by our DFT code, of the elements, the host and any competing phases, each relaxed within its symmetry and searched for lower magnetic states in small cells. Those phases were picked from lists of known and predicted crystals by earlier calculations and learned potentials' estimates, so one may have been missed. Unmeasured cells that seem to be only the host with a little of the guest weren't counted.", "The formation energy depends only on the difference between the two chemical potentials, and other pairs may give the same."], "on HSE06": ["Our DFT code then relaxed the perfect cell and two of the defect's structures in HSE06, on the same lattice but without dispersion forces. The perfect cell's atoms hardly moved. The valence-band top is the perfect cell's highest level, moved by HSE06's step from its k-point to the true top, and the gap of 0.8 eV is HSE06's by our DFT code.", "At each structure's end our DFT code searched for a lower electronic state, with the net spin free. The atoms were held in that search, so it can miss a state that is lower only once they have moved. For the states that count it found none more than 0.03 eV lower.", "With r²SCAN+rVV10, VASP also relaxed the states that are stable or nearly so in a larger supercell, of 128 atoms whose images lie 16.8 Å apart, and corrected them likewise. That changed their energies by +0.11 eV at 0. In that cell they and the perfect crystal were last relaxed with four k-points in place of one, which by itself changed their energies by up to 0.03 eV. HSE06 wasn't run in that cell, and its energies at those charges are given the same changes. Any other charge takes the change of the nearest one that was repeated.", "The defect is neutral at every Fermi level, with no level found in the gap. No positive state was found to be stable in the gap. No negative state was found to be stable in the gap.", "Counting from the valence-band top, the study from r²SCAN+rVV10's energies, in the same gap, has no level in the gap.", "At a charge of 0, it has 6 S at 2.89 Å, where Pb had 6 S at 2.97 Å.", "The defect's own relaxation in HSE06 gained 0.03 eV at +2 and 0.00 eV at 0."], "on DD-RSH-CAM": ["Our DFT code then relaxed the perfect cell and two of the defect's structures in DD-RSH-CAM, on the same lattice but without dispersion forces. The perfect cell's atoms hardly moved. The valence-band top is the perfect cell's highest level, moved by DD-RSH-CAM's step from its k-point to the true top, and the gap of 0.6 eV is DD-RSH-CAM's by our DFT code. DD-RSH-CAM's share of exact exchange falls from 100% at short range to 7% at long range, which is the inverse of the crystal's electronic permittivity, and is half way between at 0.4 Å.", "At each structure's end our DFT code searched for a lower electronic state, with the net spin free. The atoms were held in that search, so it can miss a state that is lower only once they have moved. For the states that count it found none more than 0.03 eV lower.", "With r²SCAN+rVV10, VASP also relaxed the states that are stable or nearly so in a larger supercell, of 128 atoms whose images lie 16.8 Å apart, and corrected them likewise. That changed their energies by +0.11 eV at 0. In that cell they and the perfect crystal were last relaxed with four k-points in place of one, which by itself changed their energies by up to 0.03 eV. DD-RSH-CAM wasn't run in that cell, and its energies at those charges are given the same changes. Any other charge takes the change of the nearest one that was repeated.", "The defect is neutral at every Fermi level, with no level found in the gap. No positive state was found to be stable in the gap. No negative state was found to be stable in the gap.", "Counting from the valence-band top, the study from r²SCAN+rVV10's energies, in HSE06's gap of 0.8 eV, has no level in the gap.", "At a charge of 0, it has 6 S at 2.87 Å, where Pb had 6 S at 2.97 Å.", "The defect's own relaxation in DD-RSH-CAM gained 0.02 eV at +2 and 0.00 eV at 0."]}, "run_times": ["HSE06 single point, with a search for lower states, in our DFT code (54 atoms): 236 s on 8 vCPUs (AMD EPYC).", "HSE06 relaxation, with a search for lower states, in our DFT code, 3 runs (54 atoms): 85 to 285 s each on 8 vCPUs (AMD EPYC, Intel Xeon).", "HSE06 band edges of the host in our DFT code (2 atoms): 5 s on 16 vCPUs (AMD EPYC).", "DD-RSH-CAM single point, with a search for lower states, in our DFT code (54 atoms): 211 s on 8 vCPUs (AMD EPYC).", "DD-RSH-CAM relaxation, with a search for lower states, in our DFT code, 3 runs (54 atoms): 161 to 420 s each on 8 vCPUs (AMD EPYC, Intel Xeon).", "DD-RSH-CAM band edges of the host in our DFT code (2 atoms): 6 s on 16 vCPUs (AMD EPYC).", "HSE06 single point of a reference in our DFT code, 2 runs (1 atoms): 12 to 15 s each on 8 vCPUs (AMD EPYC).", "r²SCAN+rVV10 single point, with a search for lower states, in our DFT code, 2 runs (54 atoms): 29 to 31 s each on 8 vCPUs (AMD EPYC).", "r²SCAN+rVV10 single point of a reference in our DFT code, 2 runs (1 atoms): 2 to 4 s each on 8 vCPUs (AMD EPYC, Intel Xeon)."]}